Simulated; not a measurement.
{"formula": "Zr2Ta", "space_group": "Cm", "property": "relaxed structure and formation energy", "method": {"name": "r²SCAN", "program": "dft", "known_error": "On alloys and other crystals with few anions or none in our tests, it missed measured formation enthalpies by 0.05 eV per atom and volumes by 1.5% on average. Its competing phases and elements may have used any of our builds. Put on one zero, their energies agreed within 0.13 meV per atom in nine of ten, but about one magnetic run in fifty ended in another state."}, "notes": ["The values with spin–orbit coupling rest on a further run, with no atom moved. All the others leave it out.", "The hull is built from a list of measured and predicted phases of these elements, in the same method. Most of those were relaxed by a learned potential and then loosely by DFT, which in a few left the potential's cell as it was.", "In our tests the cohesive energies of 22 transition metals missed by 0.4 eV per atom on average, and a compound carries its elements' errors in proportion.", "The states at the Fermi level are averaged over about 0.1 eV.", "A label such as Zr1 counts that element's sites, in the structure's order.", "The formation energy is relative to ω-Zr (lower in r²SCAN than its usual form) and bcc Ta.", "Our list of phases has no other structure of this formula, so none was compared."], "structure": {"cell": {"a": 11.021, "b": 3.485, "c": 7.099, "beta": 109.07}, "sites": [["Zr", "2a", 0, 0, 0], ["Zr", "2a", 0.0013, 0, 0.5295], ["Zr", "2a", 0.3084, 0, 0.6932], ["Zr", "2a", 0.6717, 0, 0.3308], ["Ta", "2a", 0.343, 0, 0.1813], ["Ta", "2a", 0.6863, 0, 0.9048]], "relaxed_in": "r²SCAN", "before_relaxation": {"source": "a calculated one from the Alexandria database", "space_group": "Cm", "cell": {"a": 11.028, "b": 3.481, "c": 7.081, "beta": 108.6}, "sites": [["Zr", "2a", 0, 0, 0], ["Zr", "2a", 0.0049, 0, 0.5285], ["Zr", "2a", 0.3131, 0, 0.6847], ["Zr", "2a", 0.6723, 0, 0.3277], ["Ta", "2a", 0.3437, 0, 0.1816], ["Ta", "2a", 0.6878, 0, 0.8975]]}}, "values": {"formation_energy_eV_per_atom": 0.134, "energy_above_hull_meV_per_atom": 137, "cohesive_energy_eV_per_atom": 6.31, "band_gap_eV": 0.0, "states_at_fermi_level_per_eV_per_atom": 1.28, "unenhanced_sommerfeld_coefficient_mJ_per_K2_per_mol_of_atoms": 3.01, "density_g_per_cm3": 9.37, "volume_Å3_per_atom": 21.47, "magnetic_order": "none", "formation_energy_with_spin_orbit_eV_per_atom": 0.134, "band_gap_with_spin_orbit_eV": 0.0, "states_at_fermi_level_with_spin_orbit_per_eV_per_atom": 1.27, "dimensions_of_bonding": 3, "is_polar": true, "nearest_neighbours_Å": {"Ta–Ta": 2.77, "Zr–Ta": 2.9}, "neighbours": {"Zr1": "6 Ta at 2.93 to 3.57 Å and 8 Zr at 3.04 to 3.75 Å", "Zr2": "4 Ta (2 at 3.06 and 2 at 3.28 Å) and 10 Zr at 3.20 to 3.75 Å", "Zr3": "3 Ta (2 at 2.90 and 1 at 3.36 Å) and 9 Zr at 3.04 to 3.48 Å", "Zr4": "4 Ta (2 at 3.01, 1 at 3.08 and 1 at 3.43 Å) and 9 Zr at 3.04 to 3.48 Å", "Ta1": "4 Ta (2 at 2.77 and 2 at 3.48 Å) and 9 Zr at 3.01 to 3.57 Å", "Ta2": "4 Ta (2 at 2.77 and 2 at 3.48 Å) and 8 Zr at 2.90 to 3.30 Å"}, "lowest_mixture_of_other_formulas": [{"formula": "Zr", "share_of_atoms": 0.667}, {"formula": "Ta", "space_group": "P-42_1m", "share_of_atoms": 0.333, "formation_energy_eV_per_atom": -0.01, "lies_below_the_elements_reference": true, "structure_is_from": "the Materials Project"}], "energy_above_that_mixture_meV_per_atom": 137}, "notes_on_the_results": {"notes": ["DFT reaches this structure both by itself and after a learned potential has taken the relaxation's first steps. No distortion of lower symmetry was looked for, except any that an order of spins or orbitals brings, so the crystal may be unstable against one.", "No lower state came from starting with parallel or opposed spins."]}, "run_times": {"relaxation_and_ground_state": ["The learned potential PET-MAD, first guess at the structure, which DFT may not use (6 atoms): 10 s on 4 vCPUs (AMD EPYC).", "r²SCAN single point, 21 runs (6 atoms): from 13 s (288 k-points, light settings) to 68 s (240 k-points, spin-polarised, light settings) on 4 vCPUs (Intel Xeon), summing to 11 min.", "r²SCAN single point, 2 runs (12 atoms, spin-polarised, light settings): 19 s (144 k-points) and 59 s (150 k-points) on 16 vCPUs (Intel Xeon).", "r²SCAN relaxation (6 atoms, 288 k-points, 8 steps): 17 s on 16 vCPUs (Intel Xeon).", "r²SCAN relaxation (6 atoms, 120 k-points, 6 steps): 18 s on 4 vCPUs (Intel Xeon).", "r²SCAN single point with band energies (6 atoms, 392 k-points, bands at 451 k-points): 23 s on 16 vCPUs (Intel Xeon).", "r²SCAN single point with density of states (6 atoms, 180 k-points, 1,440-point k-mesh for the density of states): 10 s on 16 vCPUs (Intel Xeon).", "r²SCAN+SOC single point with density of states (6 atoms, 180 k-points, 1,440-point k-mesh for the density of states): 55 s on 16 vCPUs (Intel Xeon).", "Together these used 93 vCPU-minutes."]}}